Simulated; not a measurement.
{"material": "amorphous La₀.₇B₀.₃O₁.₀₉N₀.₂₇ on 4H-SiC", "family": "amorphous insulators on GaN and silicon carbide", "design": {"channel": "4H-SiC", "host": "La", "guest": "B", "share": 0.3, "nitrogen": 0.2}, "what": "one periodic stack of amorphous La₀.₇B₀.₃O₁.₀₉N₀.₂₇ and 4H-SiC(0001), with two interfaces", "formula": "La28B12C120H24N12O54Si120", "method": "Quenched from the melt with the learned potential PET-MAD, and partly relaxed in r²SCAN with the channel's inner planes held. The barriers use this stack's line-up, HSE06 edges for the channel, and dielectric-dependent PBE0 edges for the vibrating glass. The channel is two mirrored halves, whose backs are capped with hydrogen and face each other across a gap.", "check_against_measurements": {"summary": "Barriers for holes were compared with 18 photoemission values from three groups, mostly of simple oxides on GaN. A change of insulator within one group's values was 0.63 eV off, against 1.03 eV for predicting no change, but among the metal oxides alone it was hardly better than predicting no change. Barriers for electrons failed the same check (1.6 eV off, no better than no change), and oxynitrides, the interface's own dipole and the other properties are unchecked.", "properties": {"barrier for holes": {"bar": "missed, with an error in a change of 0.63 eV, where 0.5 was allowed and predicting no change gives 1.03", "least_change_taken_as_resolved": "0.65 eV"}}, "failed": {"barrier for electrons": "an error in a change of 1.63 eV, against a bar of 0.50 and 1.60 for predicting no change"}}, "known_limit": "Against 12 measured cases on GaN and SiC, ten of this method's conduction edges were within about 0.8 eV, as often high as low. MgO's was about 3 eV too low, and that of an oxide of Al and Ti 1.5 eV too high. So a change in the barrier for electrons between insulators was no better than predicting none.", "caveats": ["By our own rule, a cell is partly crystallised if its cations' strongest Bragg peak is over half a perfect crystal's. Glassy ones have 0.15 to 0.4 of it, and some lie between.", "The hybrid's gaps of these glasses can miss those of real films by about 2 eV either way. Silica's is 9.9 eV against a measured 8.9 (Afanas'ev and Stesmans, 2000), and MgO's barriers on GaN are 2.3 eV for holes and 0.1 for electrons, against a measured 1.2 and 2.8 (Supardan and colleagues, 2019)."], "quench_ps": 13.8, "partly_crystallised": false, "strongest_bragg_peak_of_the_cations": 0.211, "barriers_ev": {"electrons": 0.161, "holes": 1.106}, "r2scan_gap_at_one_k_point_ev": 1.328, "largest_force_left_ev_angstrom": 0.124, "structure_from_learned_potential": {"lattice_angstrom": [[9.228, 5.328, 0.0], [-9.228, 5.328, 0.0], [0.0, 0.0, 46.275]], "sites_fractional": [["Si", 0.9999, 0.5037, 0.5946], ["Si", 0.1645, 0.8332, 0.5935], ["Si", 0.9983, 0.0031, 0.5952], ["Si", 0.167, 0.3393, 0.5912], ["Si", 0.333, 0.6617, 0.5925], ["Si", 0.3363, 0.1648, 0.5948], ["Si", 0.4981, 0.4952, 0.5915], ["Si", 0.6644, 0.8312, 0.592], ["Si", 0.4978, 0.9974, 0.5931], ["Si", 0.6668, 0.336, 0.5862], ["Si", 0.826, 0.6658, 0.5918], ["Si", 0.8332, 0.1751, 0.5931], ["C", 0.1664, 0.6668, 0.5795], ["C", 0.3319, 0.9978, 0.5792], ["C", 0.1668, 0.1684, 0.5805], ["C", 0.3339, 0.4989, 0.5775], ["C", 0.4978, 0.8318, 0.579], ["C", 0.4977, 0.331, 0.5772], ["C", 0.6622, 0.6651, 0.5776], ["C", 0.8324, 0.0039, 0.5801], ["C", 0.6641, 0.165, 0.5782], ["C", 0.8359, 0.5035, 0.5782], ["C", 0.9973, 0.8351, 0.58], ["C", 0.9993, 0.3375, 0.5789], ["Si", 0.1665, 0.6666, 0.5385], ["Si", 0.3328, 0.9994, 0.5384], ["Si", 0.1666, 0.1665, 0.5389], ["Si", 0.3335, 0.4999, 0.5374], ["Si", 0.4991, 0.8329, 0.5381], ["Si", 0.4991, 0.3326, 0.5371], ["Si", 0.6657, 0.6665, 0.5375], ["Si", 0.8337, 0.001, 0.5386], ["Si", 0.666, 0.1659, 0.5374], ["Si", 0.8343, 0.5009, 0.5374], ["Si", 0.9998, 0.8343, 0.5386], ["Si", 0.9999, 0.3343, 0.538], ["C", 0.1667, 0.5, 0.5243], ["C", 0.3333, 0.8333, 0.5243], ["C", 0.1667, 1.0, 0.5243], ["C", 0.3333, 0.3333, 0.5243], ["C", 0.5, 0.6667, 0.5243], ["C", 0.5, 0.1667, 0.5243], ["C", 0.6667, 0.5, 0.5243], ["C", 0.8333, 0.8333, 0.5243], ["C", 0.6667, 1.0, 0.5243], ["C", 0.8333, 0.3333, 0.5243], ["C", 0.0, 0.6667, 0.5243], ["C", 0.0, 0.1667, 0.5243], ["Si", 0.1667, 0.5, 0.4834], ["Si", 0.3333, 0.8333, 0.4834], ["Si", 0.1667, 1.0, 0.4834], ["Si", 0.3333, 0.3333, 0.4834], ["Si", 0.5, 0.6667, 0.4834], ["Si", 0.5, 0.1667, 0.4834], ["Si", 0.6667, 0.5, 0.4834], ["Si", 0.8333, 0.8333, 0.4834], ["Si", 0.6667, 1.0, 0.4834], ["Si", 0.8333, 0.3333, 0.4834], ["Si", 0.0, 0.6667, 0.4834], ["Si", 0.0, 0.1667, 0.4834], ["C", 0.1667, 0.6667, 0.4698], ["C", 0.3333, 0.0, 0.4698], ["C", 0.1667, 0.1667, 0.4698], ["C", 0.3333, 0.5, 0.4698], ["C", 0.5, 0.8333, 0.4698], ["C", 0.5, 0.3333, 0.4698], ["C", 0.6667, 0.6667, 0.4698], ["C", 0.8333, 0.0, 0.4698], ["C", 0.6667, 0.1667, 0.4698], ["C", 0.8333, 0.5, 0.4698], ["C", 0.0, 0.8333, 0.4698], ["C", 0.0, 0.3333, 0.4698], ["Si", 0.1667, 0.6667, 0.429], ["Si", 0.3333, 0.0, 0.429], ["Si", 0.1667, 0.1667, 0.429], ["Si", 0.3333, 0.5, 0.429], ["Si", 0.5, 0.8333, 0.429], ["Si", 0.5, 0.3333, 0.429], ["Si", 0.6667, 0.6667, 0.429], ["Si", 0.8333, 0.0, 0.429], ["Si", 0.6667, 0.1667, 0.429], ["Si", 0.8333, 0.5, 0.429], ["Si", 0.0, 0.8333, 0.429], ["Si", 0.0, 0.3333, 0.429], ["C", 1.0, 0.5, 0.4155], ["C", 0.1667, 0.8333, 0.4155], ["C", 0.0, 0.0, 0.4155], ["C", 0.1667, 0.3333, 0.4155], ["C", 0.3333, 0.6667, 0.4155], ["C", 0.3333, 0.1667, 0.4155], ["C", 0.5, 0.5, 0.4155], ["C", 0.6667, 0.8333, 0.4155], ["C", 0.5, 1.0, 0.4155], ["C", 0.6667, 0.3333, 0.4155], ["C", 0.8333, 0.6667, 0.4155], ["C", 0.8333, 0.1667, 0.4155], ["Si", 1.0, 0.5, 0.3746], ["Si", 0.1667, 0.8333, 0.3746], ["Si", 0.0, 0.0, 0.3746], ["Si", 0.1667, 0.3333, 0.3746], ["Si", 0.3333, 0.6667, 0.3746], ["Si", 0.3333, 0.1667, 0.3746], ["Si", 0.5, 0.5, 0.3746], ["Si", 0.6667, 0.8333, 0.3746], ["Si", 0.5, 1.0, 0.3746], ["Si", 0.6667, 0.3333, 0.3746], ["Si", 0.8333, 0.6667, 0.3746], ["Si", 0.8333, 0.1667, 0.3746], ["C", 0.1667, 0.6667, 0.3609], ["C", 0.3333, 0.0, 0.3609], ["C", 0.1667, 0.1667, 0.3609], ["C", 0.3333, 0.5, 0.3609], ["C", 0.5, 0.8333, 0.3609], ["C", 0.5, 0.3333, 0.3609], ["C", 0.6667, 0.6667, 0.3609], ["C", 0.8333, 0.0, 0.3609], ["C", 0.6667, 0.1667, 0.3609], ["C", 0.8333, 0.5, 0.3609], ["C", 0.0, 0.8333, 0.3609], ["C", 0.0, 0.3333, 0.3609], ["H", 0.1667, 0.6667, 0.3378], ["H", 0.3333, 0.0, 0.3378], ["H", 0.1667, 0.1667, 0.3378], ["H", 0.3333, 0.5, 0.3378], ["H", 0.5, 0.8333, 0.3378], ["H", 0.5, 0.3333, 0.3378], ["H", 0.6667, 0.6667, 0.3378], ["H", 0.8333, 0.0, 0.3378], ["H", 0.6667, 0.1667, 0.3378], ["H", 0.8333, 0.5, 0.3378], ["H", 0.0, 0.8333, 0.3378], ["H", 0.0, 0.3333, 0.3378], ["Si", 0.0022, 0.5056, 0.0017], ["Si", 0.1629, 0.8288, 0.001], ["Si", 0.0045, 0.9999, 0.0003], ["Si", 0.1699, 0.3316, 0.9997], ["Si", 0.3337, 0.6662, 0.9984], ["Si", 0.3324, 0.1722, 0.0005], ["Si", 0.5071, 0.5082, 0.0004], ["Si", 0.6727, 0.8412, 0.9998], ["Si", 0.4982, 0.0003, 0.998], ["Si", 0.6676, 0.336, 0.9998], ["Si", 0.8308, 0.6673, 0.0015], ["Si", 0.835, 0.1703, 0.9989], ["C", 0.1704, 0.6672, 0.0146], ["C", 0.3321, 0.002, 0.0121], ["C", 0.1672, 0.1671, 0.0147], ["C", 0.3361, 0.5015, 0.0127], ["C", 0.5004, 0.8349, 0.0122], ["C", 0.5013, 0.3373, 0.0132], ["C", 0.6687, 0.6729, 0.0147], ["C", 0.8384, 0.0056, 0.0132], ["C", 0.6661, 0.167, 0.0127], ["C", 0.8337, 0.5016, 0.0141], ["C", 0.9983, 0.8319, 0.0144], ["C", 0.0027, 0.3366, 0.0124], ["Si", 0.1678, 0.6667, 0.0548], ["Si", 0.3334, 0.0006, 0.0539], ["Si", 0.1667, 0.1667, 0.0549], ["Si", 0.3339, 0.5005, 0.054], ["Si", 0.4999, 0.8336, 0.0537], ["Si", 0.5, 0.334, 0.0543], ["Si", 0.6669, 0.668, 0.0549], ["Si", 0.8341, 0.0011, 0.0542], ["Si", 0.6664, 0.1662, 0.0538], ["Si", 0.8333, 0.5001, 0.0547], ["Si", 0.9994, 0.8331, 0.0548], ["Si", 0.0004, 0.3336, 0.054], ["C", 0.1667, 0.5, 0.0679], ["C", 0.3333, 0.8333, 0.0679], ["C", 0.1667, 1.0, 0.0679], ["C", 0.3333, 0.3333, 0.0679], ["C", 0.5, 0.6667, 0.0679], ["C", 0.5, 0.1667, 0.0679], ["C", 0.6667, 0.5, 0.0679], ["C", 0.8333, 0.8333, 0.0679], ["C", 0.6667, 1.0, 0.0679], ["C", 0.8333, 0.3333, 0.0679], ["C", 0.0, 0.6667, 0.0679], ["C", 0.0, 0.1667, 0.0679], ["Si", 0.1667, 0.5, 0.1088], ["Si", 0.3333, 0.8333, 0.1088], ["Si", 0.1667, 1.0, 0.1088], ["Si", 0.3333, 0.3333, 0.1088], ["Si", 0.5, 0.6667, 0.1088], ["Si", 0.5, 0.1667, 0.1088], ["Si", 0.6667, 0.5, 0.1088], ["Si", 0.8333, 0.8333, 0.1088], ["Si", 0.6667, 1.0, 0.1088], ["Si", 0.8333, 0.3333, 0.1088], ["Si", 0.0, 0.6667, 0.1088], ["Si", 0.0, 0.1667, 0.1088], ["C", 0.1667, 0.6667, 0.1225], ["C", 0.3333, 0.0, 0.1225], ["C", 0.1667, 0.1667, 0.1225], ["C", 0.3333, 0.5, 0.1225], ["C", 0.5, 0.8333, 0.1225], ["C", 0.5, 0.3333, 0.1225], ["C", 0.6667, 0.6667, 0.1225], ["C", 0.8333, 0.0, 0.1225], ["C", 0.6667, 0.1667, 0.1225], ["C", 0.8333, 0.5, 0.1225], ["C", 0.0, 0.8333, 0.1225], ["C", 0.0, 0.3333, 0.1225], ["Si", 0.1667, 0.6667, 0.1632], ["Si", 0.3333, 0.0, 0.1632], ["Si", 0.1667, 0.1667, 0.1632], ["Si", 0.3333, 0.5, 0.1632], ["Si", 0.5, 0.8333, 0.1632], ["Si", 0.5, 0.3333, 0.1632], ["Si", 0.6667, 0.6667, 0.1632], ["Si", 0.8333, 0.0, 0.1632], ["Si", 0.6667, 0.1667, 0.1632], ["Si", 0.8333, 0.5, 0.1632], ["Si", 0.0, 0.8333, 0.1632], ["Si", 0.0, 0.3333, 0.1632], ["C", 1.0, 0.5, 0.1767], ["C", 0.1667, 0.8333, 0.1767], ["C", 0.0, 0.0, 0.1767], ["C", 0.1667, 0.3333, 0.1767], ["C", 0.3333, 0.6667, 0.1767], ["C", 0.3333, 0.1667, 0.1767], ["C", 0.5, 0.5, 0.1767], ["C", 0.6667, 0.8333, 0.1767], ["C", 0.5, 1.0, 0.1767], ["C", 0.6667, 0.3333, 0.1767], ["C", 0.8333, 0.6667, 0.1767], ["C", 0.8333, 0.1667, 0.1767], ["Si", 1.0, 0.5, 0.2176], ["Si", 0.1667, 0.8333, 0.2176], ["Si", 0.0, 0.0, 0.2176], ["Si", 0.1667, 0.3333, 0.2176], ["Si", 0.3333, 0.6667, 0.2176], ["Si", 0.3333, 0.1667, 0.2176], ["Si", 0.5, 0.5, 0.2176], ["Si", 0.6667, 0.8333, 0.2176], ["Si", 0.5, 1.0, 0.2176], ["Si", 0.6667, 0.3333, 0.2176], ["Si", 0.8333, 0.6667, 0.2176], ["Si", 0.8333, 0.1667, 0.2176], ["C", 0.1667, 0.6667, 0.2313], ["C", 0.3333, 0.0, 0.2313], ["C", 0.1667, 0.1667, 0.2313], ["C", 0.3333, 0.5, 0.2313], ["C", 0.5, 0.8333, 0.2313], ["C", 0.5, 0.3333, 0.2313], ["C", 0.6667, 0.6667, 0.2313], ["C", 0.8333, 0.0, 0.2313], ["C", 0.6667, 0.1667, 0.2313], ["C", 0.8333, 0.5, 0.2313], ["C", 0.0, 0.8333, 0.2313], ["C", 0.0, 0.3333, 0.2313], ["H", 0.1667, 0.6667, 0.2544], ["H", 0.3333, 0.0, 0.2544], ["H", 0.1667, 0.1667, 0.2544], ["H", 0.3333, 0.5, 0.2544], ["H", 0.5, 0.8333, 0.2544], ["H", 0.5, 0.3333, 0.2544], ["H", 0.6667, 0.6667, 0.2544], ["H", 0.8333, 0.0, 0.2544], ["H", 0.6667, 0.1667, 0.2544], ["H", 0.8333, 0.5, 0.2544], ["H", 0.0, 0.8333, 0.2544], ["H", 0.0, 0.3333, 0.2544], ["O", 0.0192, 0.9963, 0.9654], ["La", 0.5769, 0.6298, 0.8363], ["La", 0.2181, 0.9748, 0.929], ["O", 0.1619, 0.0048, 0.6957], ["N", 0.3589, 0.817, 0.8427], ["O", 0.7856, 0.7811, 0.8581], ["La", 0.4412, 0.8182, 0.7915], ["O", 0.7785, 0.4742, 0.8577], ["La", 0.5243, 0.7586, 0.9288], ["O", 0.8269, 0.2002, 0.628], ["O", 0.416, 0.1286, 0.8344], ["N", 0.434, 0.5174, 0.8799], ["N", 0.8274, 0.8388, 0.6922], ["La", 0.7816, 0.0159, 0.66], ["O", 0.9659, 0.2789, 0.9004], ["O", 0.4475, 0.1224, 0.898], ["O", 0.1601, 0.8281, 0.6288], ["La", 0.208, 0.2069, 0.6603], ["N", 0.2448, 0.6083, 0.8805], ["O", 0.7042, 0.8693, 0.8053], ["O", 0.3297, 0.656, 0.9628], ["O", 0.9832, 0.8263, 0.7539], ["O", 0.0071, 0.5279, 0.9656], ["La", 0.5784, 0.9909, 0.7236], ["B", 0.0694, 0.1603, 0.7812], ["N", 0.6076, 0.6187, 0.7188], ["O", 0.3006, 0.9192, 0.7827], ["N", 0.9341, 0.0878, 0.7924], ["O", 0.7898, 0.1695, 0.8441], ["O", 0.6965, 0.5263, 0.8132], ["La", 0.3292, 0.4991, 0.7393], ["O", 0.7439, 0.949, 0.7562], ["La", 0.8764, 0.6846, 0.893], ["B", 0.2402, 0.7146, 0.8603], ["La", 0.4187, 0.2261, 0.7862], ["O", 0.4928, 0.0003, 0.9623], ["O", 0.3216, 0.1862, 0.9642], ["La", 0.333, 0.2413, 0.8696], ["O", 0.9958, 0.0124, 0.6308], ["B", 0.3082, 0.0571, 0.7007], ["La", 0.8906, 0.345, 0.7719], ["O", 0.655, 0.9788, 0.9051], ["O", 0.2244, 0.213, 0.9202], ["O", 0.9858, 0.1722, 0.6903], ["La", 0.9781, 0.4044, 0.6747], ["La", 0.9142, 0.0546, 0.9298], ["La", 0.644, 0.3687, 0.7188], ["La", 0.7542, 0.6497, 0.766], ["O", 0.0079, 0.9239, 0.9038], ["La", 0.5523, 0.0489, 0.8617], ["O", 0.3786, 0.7372, 0.7455], ["O", 0.6416, 0.2022, 0.7565], ["O", 0.6631, 0.8236, 0.627], ["B", 0.3393, 0.5605, 0.8784], ["O", 0.8522, 0.5171, 0.7483], ["N", 0.1402, 0.8009, 0.9651], ["N", 0.3328, 0.6372, 0.6292], ["O", 0.6865, 0.8527, 0.9645], ["B", 0.7927, 0.9686, 0.784], ["O", 0.3634, 0.5663, 0.7976], ["O", 0.17, 0.3653, 0.6271], ["O", 0.3649, 0.3751, 0.8229], ["O", 0.1026, 0.6635, 0.6897], ["O", 0.8358, 0.1761, 0.9633], ["La", 0.5909, 0.2454, 0.6486], ["O", 0.1306, 0.0681, 0.8459], ["B", 0.0627, 0.6674, 0.9514], ["O", 0.7813, 0.468, 0.6777], ["O", 0.1018, 0.7005, 0.8583], ["B", 0.6763, 0.6109, 0.9516], ["B", 0.2828, 0.4381, 0.8141], ["O", 0.1451, 0.3922, 0.8233], ["La", 0.3261, 0.812, 0.6612], ["N", 0.1771, 0.3165, 0.9629], ["B", 0.7864, 0.4908, 0.8281], ["La", 0.899, 0.0241, 0.8468], ["La", 0.185, 0.9011, 0.8251], ["B", 0.2579, 0.4998, 0.644], ["O", 0.6973, 0.1777, 0.6898], ["O", 0.5205, 0.418, 0.759], ["O", 0.9935, 0.5083, 0.6297], ["La", 0.9548, 0.7318, 0.6622], ["O", 0.8033, 0.6505, 0.6262], ["O", 0.4065, 0.2014, 0.6948], ["O", 0.0974, 0.475, 0.7454], ["O", 0.5109, 0.0026, 0.6284], ["La", 0.1284, 0.4583, 0.9297], ["B", 0.7205, 0.7328, 0.7071], ["La", 0.5401, 0.6365, 0.661], ["O", 0.8052, 0.6533, 0.9658], ["O", 0.6805, 0.6508, 0.9236], ["La", 0.1326, 0.7213, 0.7382], ["O", 0.3478, 0.9598, 0.7102], ["N", 0.1901, 0.2192, 0.7662], ["La", 0.9945, 0.0214, 0.7269], ["O", 0.0505, 0.6526, 0.9219], ["N", 0.3576, 0.1687, 0.6307], ["O", 0.5392, 0.5358, 0.9646], ["O", 0.888, 0.4733, 0.8128], ["B", 0.244, 0.2463, 0.9493], ["O", 0.4938, 0.4748, 0.6262], ["La", 0.6501, 0.1832, 0.9326], ["O", 0.6661, 0.3412, 0.9649], ["O", 0.545, 0.8534, 0.6823], ["N", 0.2707, 0.4821, 0.6742], ["La", 0.9776, 0.4052, 0.8559]]}, "structure_after_r2scan": {"lattice_angstrom": [[9.228, 5.328, 0.0], [-9.228, 5.328, 0.0], [0.0, 0.0, 46.275]], "sites_fractional": [["Si", 0.0011, 0.5014, 0.5946], ["Si", 0.1649, 0.8306, 0.5937], ["Si", 0.9999, 0.002, 0.5949], ["Si", 0.1682, 0.3372, 0.5918], ["Si", 0.3335, 0.6591, 0.5931], ["Si", 0.3391, 0.162, 0.5946], ["Si", 0.4984, 0.4948, 0.591], ["Si", 0.6654, 0.8305, 0.5916], ["Si", 0.4961, 0.993, 0.5927], ["Si", 0.6674, 0.3353, 0.5816], ["Si", 0.8246, 0.6643, 0.592], ["Si", 0.8347, 0.1733, 0.593], ["C", 0.167, 0.6649, 0.5798], ["C", 0.3314, 0.9951, 0.5789], ["C", 0.1693, 0.1676, 0.5808], ["C", 0.3335, 0.497, 0.5775], ["C", 0.4981, 0.8296, 0.5789], ["C", 0.4988, 0.3302, 0.577], ["C", 0.6627, 0.6642, 0.5774], ["C", 0.8334, 0.003, 0.5799], ["C", 0.6641, 0.1646, 0.5786], ["C", 0.8361, 0.5021, 0.5784], ["C", 0.9973, 0.8326, 0.5803], ["C", 0.0006, 0.3356, 0.5791], ["Si", 0.1672, 0.6662, 0.5387], ["Si", 0.3321, 0.9982, 0.5384], ["Si", 0.167, 0.1663, 0.539], ["Si", 0.3333, 0.5, 0.5375], ["Si", 0.4984, 0.8318, 0.5382], ["Si", 0.4984, 0.3324, 0.5364], ["Si", 0.6658, 0.6668, 0.5375], ["Si", 0.8343, 0.001, 0.5386], ["Si", 0.6657, 0.165, 0.5369], ["Si", 0.8352, 0.5016, 0.5369], ["Si", 0.9996, 0.8339, 0.5388], ["Si", 0.0008, 0.334, 0.5383], ["C", 0.1667, 0.5, 0.5243], ["C", 0.3333, 0.8333, 0.5243], ["C", 0.1667, 1.0, 0.5243], ["C", 0.3333, 0.3333, 0.5243], ["C", 0.5, 0.6667, 0.5243], ["C", 0.5, 0.1667, 0.5243], ["C", 0.6667, 0.5, 0.5243], ["C", 0.8333, 0.8333, 0.5243], ["C", 0.6667, 1.0, 0.5243], ["C", 0.8333, 0.3333, 0.5243], ["C", 0.0, 0.6667, 0.5243], ["C", 0.0, 0.1667, 0.5243], ["Si", 0.1667, 0.5, 0.4834], ["Si", 0.3333, 0.8333, 0.4834], ["Si", 0.1667, 1.0, 0.4834], ["Si", 0.3333, 0.3333, 0.4834], ["Si", 0.5, 0.6667, 0.4834], ["Si", 0.5, 0.1667, 0.4834], ["Si", 0.6667, 0.5, 0.4834], ["Si", 0.8333, 0.8333, 0.4834], ["Si", 0.6667, 1.0, 0.4834], ["Si", 0.8333, 0.3333, 0.4834], ["Si", 0.0, 0.6667, 0.4834], ["Si", 0.0, 0.1667, 0.4834], ["C", 0.1667, 0.6667, 0.4698], ["C", 0.3333, 0.0, 0.4698], ["C", 0.1667, 0.1667, 0.4698], ["C", 0.3333, 0.5, 0.4698], ["C", 0.5, 0.8333, 0.4698], ["C", 0.5, 0.3333, 0.4698], ["C", 0.6667, 0.6667, 0.4698], ["C", 0.8333, 0.0, 0.4698], ["C", 0.6667, 0.1667, 0.4698], ["C", 0.8333, 0.5, 0.4698], ["C", 0.0, 0.8333, 0.4698], ["C", 0.0, 0.3333, 0.4698], ["Si", 0.1667, 0.6667, 0.429], ["Si", 0.3333, 0.0, 0.429], ["Si", 0.1667, 0.1667, 0.429], ["Si", 0.3333, 0.5, 0.429], ["Si", 0.5, 0.8333, 0.429], ["Si", 0.5, 0.3333, 0.429], ["Si", 0.6667, 0.6667, 0.429], ["Si", 0.8333, 0.0, 0.429], ["Si", 0.6667, 0.1667, 0.429], ["Si", 0.8333, 0.5, 0.429], ["Si", 0.0, 0.8333, 0.429], ["Si", 0.0, 0.3333, 0.429], ["C", 1.0, 0.5, 0.4155], ["C", 0.1667, 0.8333, 0.4155], ["C", 0.0, 0.0, 0.4155], ["C", 0.1667, 0.3333, 0.4155], ["C", 0.3333, 0.6667, 0.4155], ["C", 0.3333, 0.1667, 0.4155], ["C", 0.5, 0.5, 0.4155], ["C", 0.6667, 0.8333, 0.4155], ["C", 0.5, 1.0, 0.4155], ["C", 0.6667, 0.3333, 0.4155], ["C", 0.8333, 0.6667, 0.4155], ["C", 0.8333, 0.1667, 0.4155], ["Si", 1.0, 0.5, 0.3746], ["Si", 0.1667, 0.8333, 0.3746], ["Si", 0.0, 0.0, 0.3746], ["Si", 0.1667, 0.3333, 0.3746], ["Si", 0.3333, 0.6667, 0.3746], ["Si", 0.3333, 0.1667, 0.3746], ["Si", 0.5, 0.5, 0.3746], ["Si", 0.6667, 0.8333, 0.3746], ["Si", 0.5, 1.0, 0.3746], ["Si", 0.6667, 0.3333, 0.3746], ["Si", 0.8333, 0.6667, 0.3746], ["Si", 0.8333, 0.1667, 0.3746], ["C", 0.1667, 0.6667, 0.3609], ["C", 0.3333, 0.0, 0.3609], ["C", 0.1667, 0.1667, 0.3609], ["C", 0.3333, 0.5, 0.3609], ["C", 0.5, 0.8333, 0.3609], ["C", 0.5, 0.3333, 0.3609], ["C", 0.6667, 0.6667, 0.3609], ["C", 0.8333, 0.0, 0.3609], ["C", 0.6667, 0.1667, 0.3609], ["C", 0.8333, 0.5, 0.3609], ["C", 0.0, 0.8333, 0.3609], ["C", 0.0, 0.3333, 0.3609], ["H", 0.1667, 0.6667, 0.3378], ["H", 0.3333, 0.0, 0.3378], ["H", 0.1667, 0.1667, 0.3378], ["H", 0.3333, 0.5, 0.3378], ["H", 0.5, 0.8333, 0.3378], ["H", 0.5, 0.3333, 0.3378], ["H", 0.6667, 0.6667, 0.3378], ["H", 0.8333, 0.0, 0.3378], ["H", 0.6667, 0.1667, 0.3378], ["H", 0.8333, 0.5, 0.3378], ["H", 0.0, 0.8333, 0.3378], ["H", 0.0, 0.3333, 0.3378], ["Si", 0.0013, 0.5062, 0.0022], ["Si", 0.1638, 0.8295, 0.0011], ["Si", 0.0024, 0.9981, 0.9999], ["Si", 0.1712, 0.3318, 0.9995], ["Si", 0.3314, 0.6642, 0.9989], ["Si", 0.3306, 0.1694, 1.0], ["Si", 0.5057, 0.5057, 0.0009], ["Si", 0.6689, 0.8375, 0.9998], ["Si", 0.4979, 0.9991, 0.9985], ["Si", 0.6671, 0.3343, 0.9995], ["Si", 0.83, 0.6658, 0.0019], ["Si", 0.8345, 0.1695, 0.999], ["C", 0.1694, 0.6671, 0.0148], ["C", 0.3322, 0.0018, 0.0123], ["C", 0.1658, 0.1654, 0.0143], ["C", 0.3359, 0.5006, 0.0131], ["C", 0.4989, 0.8331, 0.0124], ["C", 0.5001, 0.3349, 0.0128], ["C", 0.6676, 0.6711, 0.0148], ["C", 0.8362, 0.0032, 0.0128], ["C", 0.6662, 0.1664, 0.0128], ["C", 0.8322, 0.5, 0.0143], ["C", 0.998, 0.8315, 0.0143], ["C", 0.0029, 0.3368, 0.0122], ["Si", 0.1677, 0.6667, 0.0549], ["Si", 0.3332, 0.0006, 0.0539], ["Si", 0.1664, 0.1662, 0.0546], ["Si", 0.3339, 0.5002, 0.0541], ["Si", 0.4996, 0.8331, 0.0537], ["Si", 0.4997, 0.3332, 0.0541], ["Si", 0.6667, 0.6678, 0.0549], ["Si", 0.8338, 0.0005, 0.054], ["Si", 0.6664, 0.1663, 0.0538], ["Si", 0.8329, 0.4997, 0.0548], ["Si", 0.9993, 0.833, 0.0547], ["Si", 0.0006, 0.3338, 0.0539], ["C", 0.1667, 0.5, 0.0679], ["C", 0.3333, 0.8333, 0.0679], ["C", 0.1667, 1.0, 0.0679], ["C", 0.3333, 0.3333, 0.0679], ["C", 0.5, 0.6667, 0.0679], ["C", 0.5, 0.1667, 0.0679], ["C", 0.6667, 0.5, 0.0679], ["C", 0.8333, 0.8333, 0.0679], ["C", 0.6667, 1.0, 0.0679], ["C", 0.8333, 0.3333, 0.0679], ["C", 0.0, 0.6667, 0.0679], ["C", 0.0, 0.1667, 0.0679], ["Si", 0.1667, 0.5, 0.1088], ["Si", 0.3333, 0.8333, 0.1088], ["Si", 0.1667, 1.0, 0.1088], ["Si", 0.3333, 0.3333, 0.1088], ["Si", 0.5, 0.6667, 0.1088], ["Si", 0.5, 0.1667, 0.1088], ["Si", 0.6667, 0.5, 0.1088], ["Si", 0.8333, 0.8333, 0.1088], ["Si", 0.6667, 1.0, 0.1088], ["Si", 0.8333, 0.3333, 0.1088], ["Si", 0.0, 0.6667, 0.1088], ["Si", 0.0, 0.1667, 0.1088], ["C", 0.1667, 0.6667, 0.1225], ["C", 0.3333, 0.0, 0.1225], ["C", 0.1667, 0.1667, 0.1225], ["C", 0.3333, 0.5, 0.1225], ["C", 0.5, 0.8333, 0.1225], ["C", 0.5, 0.3333, 0.1225], ["C", 0.6667, 0.6667, 0.1225], ["C", 0.8333, 0.0, 0.1225], ["C", 0.6667, 0.1667, 0.1225], ["C", 0.8333, 0.5, 0.1225], ["C", 0.0, 0.8333, 0.1225], ["C", 0.0, 0.3333, 0.1225], ["Si", 0.1667, 0.6667, 0.1632], ["Si", 0.3333, 0.0, 0.1632], ["Si", 0.1667, 0.1667, 0.1632], ["Si", 0.3333, 0.5, 0.1632], ["Si", 0.5, 0.8333, 0.1632], ["Si", 0.5, 0.3333, 0.1632], ["Si", 0.6667, 0.6667, 0.1632], ["Si", 0.8333, 0.0, 0.1632], ["Si", 0.6667, 0.1667, 0.1632], ["Si", 0.8333, 0.5, 0.1632], ["Si", 0.0, 0.8333, 0.1632], ["Si", 0.0, 0.3333, 0.1632], ["C", 1.0, 0.5, 0.1767], ["C", 0.1667, 0.8333, 0.1767], ["C", 0.0, 0.0, 0.1767], ["C", 0.1667, 0.3333, 0.1767], ["C", 0.3333, 0.6667, 0.1767], ["C", 0.3333, 0.1667, 0.1767], ["C", 0.5, 0.5, 0.1767], ["C", 0.6667, 0.8333, 0.1767], ["C", 0.5, 1.0, 0.1767], ["C", 0.6667, 0.3333, 0.1767], ["C", 0.8333, 0.6667, 0.1767], ["C", 0.8333, 0.1667, 0.1767], ["Si", 1.0, 0.5, 0.2176], ["Si", 0.1667, 0.8333, 0.2176], ["Si", 0.0, 0.0, 0.2176], ["Si", 0.1667, 0.3333, 0.2176], ["Si", 0.3333, 0.6667, 0.2176], ["Si", 0.3333, 0.1667, 0.2176], ["Si", 0.5, 0.5, 0.2176], ["Si", 0.6667, 0.8333, 0.2176], ["Si", 0.5, 1.0, 0.2176], ["Si", 0.6667, 0.3333, 0.2176], ["Si", 0.8333, 0.6667, 0.2176], ["Si", 0.8333, 0.1667, 0.2176], ["C", 0.1667, 0.6667, 0.2313], ["C", 0.3333, 0.0, 0.2313], ["C", 0.1667, 0.1667, 0.2313], ["C", 0.3333, 0.5, 0.2313], ["C", 0.5, 0.8333, 0.2313], ["C", 0.5, 0.3333, 0.2313], ["C", 0.6667, 0.6667, 0.2313], ["C", 0.8333, 0.0, 0.2313], ["C", 0.6667, 0.1667, 0.2313], ["C", 0.8333, 0.5, 0.2313], ["C", 0.0, 0.8333, 0.2313], ["C", 0.0, 0.3333, 0.2313], ["H", 0.1667, 0.6667, 0.2544], ["H", 0.3333, 0.0, 0.2544], ["H", 0.1667, 0.1667, 0.2544], ["H", 0.3333, 0.5, 0.2544], ["H", 0.5, 0.8333, 0.2544], ["H", 0.5, 0.3333, 0.2544], ["H", 0.6667, 0.6667, 0.2544], ["H", 0.8333, 0.0, 0.2544], ["H", 0.6667, 0.1667, 0.2544], ["H", 0.8333, 0.5, 0.2544], ["H", 0.0, 0.8333, 0.2544], ["H", 0.0, 0.3333, 0.2544], ["O", 0.0118, 0.9916, 0.9646], ["La", 0.5516, 0.6059, 0.8368], ["La", 0.1881, 0.9608, 0.9281], ["O", 0.1769, 0.0006, 0.6967], ["N", 0.3409, 0.7785, 0.8459], ["O", 0.7862, 0.7314, 0.8518], ["La", 0.4216, 0.7877, 0.7917], ["O", 0.7354, 0.4165, 0.8609], ["La", 0.4978, 0.7143, 0.9293], ["O", 0.825, 0.1959, 0.6279], ["O", 0.4083, 0.1009, 0.8338], ["N", 0.4292, 0.5105, 0.8826], ["N", 0.8286, 0.8244, 0.6902], ["La", 0.7909, 0.0103, 0.6596], ["O", 0.8983, 0.2635, 0.9042], ["O", 0.429, 0.0947, 0.8983], ["O", 0.1631, 0.8253, 0.629], ["La", 0.2156, 0.1937, 0.6596], ["N", 0.2025, 0.5498, 0.8797], ["O", 0.6807, 0.8344, 0.805], ["O", 0.3216, 0.6493, 0.9635], ["O", 0.9711, 0.8006, 0.7505], ["O", 0.0058, 0.5321, 0.966], ["La", 0.5902, 0.9646, 0.7238], ["B", 0.0579, 0.122, 0.7832], ["N", 0.624, 0.5984, 0.7186], ["O", 0.2503, 0.8461, 0.7842], ["N", 0.9295, 0.0309, 0.7958], ["O", 0.778, 0.1193, 0.847], ["O", 0.6248, 0.4499, 0.818], ["La", 0.3244, 0.4904, 0.7304], ["O", 0.7505, 0.9166, 0.7564], ["La", 0.8617, 0.6526, 0.8918], ["B", 0.2132, 0.6709, 0.8611], ["La", 0.4015, 0.2379, 0.7913], ["O", 0.4945, 0.9997, 0.9632], ["O", 0.3143, 0.1777, 0.9634], ["La", 0.3406, 0.2295, 0.8717], ["O", 0.0011, 0.0138, 0.6303], ["B", 0.3238, 0.0539, 0.7013], ["La", 0.9125, 0.3338, 0.7724], ["O", 0.6303, 0.9335, 0.9051], ["O", 0.2144, 0.2061, 0.9196], ["O", 0.9969, 0.1635, 0.6898], ["La", 0.9922, 0.3954, 0.6751], ["La", 0.8676, 0.013, 0.9311], ["La", 0.6571, 0.3423, 0.7199], ["La", 0.7503, 0.6236, 0.7668], ["O", 0.9649, 0.8988, 0.9015], ["La", 0.5393, 0.0136, 0.8636], ["O", 0.382, 0.7232, 0.7441], ["O", 0.6897, 0.1826, 0.7524], ["O", 0.6672, 0.8227, 0.6265], ["B", 0.3154, 0.5259, 0.8798], ["O", 0.8635, 0.5031, 0.7507], ["N", 0.1445, 0.8044, 0.965], ["N", 0.3367, 0.6336, 0.6301], ["O", 0.6765, 0.8413, 0.9641], ["B", 0.7852, 0.9291, 0.7851], ["O", 0.3487, 0.5431, 0.797], ["O", 0.1739, 0.3621, 0.6281], ["O", 0.3187, 0.3543, 0.8266], ["O", 0.1146, 0.656, 0.6883], ["O", 0.8377, 0.1759, 0.9634], ["La", 0.6049, 0.2373, 0.6481], ["O", 0.1338, 0.053, 0.8508], ["B", 0.0654, 0.6701, 0.9517], ["O", 0.7937, 0.4537, 0.6782], ["O", 0.0781, 0.6645, 0.8582], ["B", 0.6761, 0.6014, 0.9521], ["B", 0.249, 0.4203, 0.8128], ["O", 0.1072, 0.3808, 0.8161], ["La", 0.3366, 0.8131, 0.6614], ["N", 0.1824, 0.3196, 0.9627], ["B", 0.7292, 0.4269, 0.8311], ["La", 0.8914, 0.9792, 0.8499], ["La", 0.178, 0.8788, 0.8282], ["B", 0.2688, 0.4956, 0.6445], ["O", 0.6942, 0.1565, 0.6872], ["O", 0.5325, 0.3898, 0.7587], ["O", 0.9908, 0.5051, 0.6296], ["La", 0.9567, 0.7097, 0.6617], ["O", 0.797, 0.6429, 0.6264], ["O", 0.4208, 0.1959, 0.6932], ["O", 0.0979, 0.457, 0.7381], ["O", 0.5119, 0.9957, 0.6279], ["La", 0.0865, 0.4229, 0.9313], ["B", 0.7336, 0.7159, 0.7069], ["La", 0.5589, 0.6328, 0.6602], ["O", 0.8053, 0.6504, 0.9662], ["O", 0.6778, 0.6322, 0.9235], ["La", 0.128, 0.7075, 0.7378], ["O", 0.3663, 0.9603, 0.7117], ["N", 0.1737, 0.1991, 0.7672], ["La", 0.9961, 0.0035, 0.7268], ["O", 0.049, 0.6566, 0.9222], ["N", 0.3718, 0.1678, 0.6301], ["O", 0.5382, 0.5314, 0.9649], ["O", 0.8292, 0.4152, 0.8143], ["B", 0.2383, 0.2405, 0.9489], ["O", 0.4916, 0.469, 0.6253], ["La", 0.6417, 0.1741, 0.9327], ["O", 0.6683, 0.3387, 0.9644], ["O", 0.5504, 0.8374, 0.6817], ["N", 0.2855, 0.4749, 0.6748], ["La", 0.9415, 0.3636, 0.8556]]}, "definitions": "The barrier for holes is the channel's valence edge less the insulator's, and that for electrons is the insulator's conduction edge less the channel's. By our own rule, the glass's valence edge passes over one filled level for every 20 anions, which in oxides usually puts it 0.2 to 0.7 eV under the highest, and with nitrogen can put it further. Its conduction edge passes over up to as many empty levels that are spread over fewer than ten atoms.", "run_times": ["r²SCAN and HSE06 on the channel's crystal (8 atoms): 8 s on 16 vCPUs (Intel Xeon).", "melt, quench and vibrations of the glass with PET-MAD, 6 runs (104 atoms): 1,012 to 1,452 s each on 4 vCPUs (Intel Xeon).", "r²SCAN relaxation of the glass in the DFT code, 6 runs (104 atoms): 184 to 1,135 s each on 16 vCPUs (AMD EPYC, Intel Xeon).", "levels of the glass in the DFT code, once with HSE06 and twice with dielectric-dependent PBE0, 6 runs (104 atoms): 271 to 829 s each on 16 vCPUs (AMD EPYC, Intel Xeon).", "melt and quench of the insulator on the channel with PET-MAD, 10 runs (274 atoms): 1,111 to 4,411 s each on 16 vCPUs (AMD EPYC).", "r²SCAN relaxation of the stack in the DFT code, 10 runs (370 atoms): 212 to 639 s each on 16 vCPUs (AMD EPYC, Intel Xeon)."]}